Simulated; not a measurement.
{"formula": "Ca2PtAu3Sn4", "space_group": "P-4m2", "property": "Mössbauer parameters", "of": {"nucleus": "119Sn"}, "method": {"name": "r²SCAN", "program": "dft", "known_error": "In our tests its isomer shifts missed 27 measured ones by 0.12 mm/s on average, and its splittings were typically a quarter off, and too large for tin(II)."}, "notes": ["The parameters are for atoms at rest. Velocities are for the γ ray of 23.87 keV. The splitting has the sign of eQVzz, for the excited level's tabulated quadrupole moment Q of −132 mb (Stone, IAEA, INDC(NDS)-0833, 2021). A site's number counts its element's sites in the structure's order.", "The isomer shift is against CaSnO₃ or SnO₂, from the density at the nucleus by a straight line that is fitted to the measured shifts of 27 sites. How well it ranks similar crystals hasn't been tested.", "Spin–orbit coupling is left out, which can move the gradients at and beside Pt, Au and Sn. In our tests it moved some heavy elements' by next to nothing, and Bi's in Bi₂Se₃ by over half.", "Where the asymmetry is near 1, the signs and Vzz's axis say little."], "structure": {"cell": {"a": 4.577, "c": 11.375}, "sites": [["Ca", "2g", 0, 0.5, 0.2283], ["Pt", "1a", 0, 0, 0], ["Au", "1b", 0.5, 0.5, 0], ["Au", "2g", 0, 0.5, 0.6433], ["Sn", "1c", 0.5, 0.5, 0.5], ["Sn", "1d", 0, 0, 0.5], ["Sn", "2g", 0, 0.5, 0.8749]], "relaxed_in": "r²SCAN", "starting_structure": "a calculated one from the Alexandria database"}, "values": {"sites": {"Sn1": {"isomer_shift_mm_per_s": 2.18, "quadrupole_splitting_mm_per_s": 0.72, "Vzz_1e21_V_per_m2": -8.72, "asymmetry": 0, "Vzz_axis": "along c"}, "Sn2": {"isomer_shift_mm_per_s": 2.19, "quadrupole_splitting_mm_per_s": 0.72, "Vzz_1e21_V_per_m2": -8.65, "asymmetry": 0, "Vzz_axis": "along c"}, "Sn3": {"isomer_shift_mm_per_s": 1.65, "quadrupole_splitting_mm_per_s": -0.25, "Vzz_1e21_V_per_m2": 2.6, "asymmetry": 0.94, "Vzz_axis": "at right angles to c"}}, "mean_isomer_shift_mm_per_s": 1.92}, "ground_state": {"method": "r²SCAN", "program": "dft", "energy_above_hull_meV_per_atom": 86, "magnetic_order": "none"}, "notes_on_the_results": {"notes": ["At Sn3, a coarser mesh of k-points changes the quadrupole splitting by 0.04 mm/s.", "By Löwdin's projections, Sn1's valence shell holds 1.58 s and 2.86 p electrons, of which the p orbital along the axis of Vzz holds 1.12 electrons, and the two across it 0.87 each on average; Sn2's valence shell holds 1.58 s and 2.85 p electrons, of which the p orbital along the axis of Vzz holds 1.11 electrons, and the two across it 0.87 each on average; Sn3's valence shell holds 1.48 s and 3.13 p electrons, of which the p orbital along the axis of Vzz holds 1.06 electrons, and the two across it 1.03 each on average. These counts move charge from anions to cations, so they compare only between sites with like neighbours, and to about 0.03 electron. In our tests such counts followed large changes of a gradient, but not always those of about 10%. In a few test crystals an s electron was worth about +3.6 mm/s of shift, and a p electron −0.4."]}, "run_times": {"this_property": ["r²SCAN single point with electric field gradients (10 atoms, 1,620 k-points): 29 s on 16 vCPUs (AMD EPYC).", "r²SCAN single point with electric field gradients (10 atoms, 768 k-points): 58 s on 4 vCPUs (Intel Xeon).", "r²SCAN single point (10 atoms, 384 k-points): 55 s on 4 vCPUs (Intel Xeon).", "Together these used 15 vCPU-minutes."]}}